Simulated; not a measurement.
{"formula": "SnH6C2OSF2", "space_group": "P-1", "property": "band gap under pressure", "method": {"name": "r²SCAN+rVV10, from cells of slightly less and more volume with the shape and atoms relaxed, at 0 K", "program": "dft", "known_error": "In our tests of r²SCAN on nine mostly stiff crystals without moments, the gap's dE/d ln V was on average 1.0 eV from the measured one and its dE/dP 7 meV per GPa, though a soft crystal's error per GPa can be many times that."}, "notes": ["Its molecules, chains or layers are only weakly bound to one another, so the modulus, and any slope per GPa, is rough.", "The slopes leave out spin–orbit coupling, which can change them.", "The remaining notes are on the crystal's structure and ground state.", "In a crystal of molecules, the gap in r²SCAN+rVV10 was typically 35 to 45% narrower than by G₀W₀ in our tests."], "caution": "Some of these results are doubtful; see the notes after them.", "values": {"gap_slope_with_pressure_meV_per_GPa": -43.2, "gap_slope_with_log_volume_eV": 0.55, "least_direct_gap_slope_with_log_volume_eV": 1.03, "hydrostatic_bulk_modulus_GPa": 12.6}, "structure": {"cell": {"a": 5.536, "b": 7.683, "c": 7.774, "alpha": 72.17, "beta": 72.99, "gamma": 74.97}, "sites": [["Sn", "2i", 0.1839, 0.4551, 0.1678], ["H", "2i", 0.1396, 0.7804, 0.4736], ["H", "2i", 0.1827, 0.1603, 0.8711], ["H", "2i", 0.2151, 0.9178, 0.8887], ["H", "2i", 0.2178, 0.0814, 0.6664], ["H", "2i", 0.44, 0.6581, 0.3651], ["H", "2i", 0.4288, 0.7789, 0.5347], ["C", "2i", 0.2675, 0.0489, 0.8], ["C", "2i", 0.3458, 0.7771, 0.4243], ["O", "2i", 0.2834, 0.142, 0.3364], ["S", "2i", 0.3914, 0.9815, 0.2398], ["F", "2i", 0.0672, 0.6579, 0.9136], ["F", "2i", 0.4604, 0.3488, 0.9678]], "relaxed_in": "r²SCAN+rVV10", "starting_structure": "a measured one from the Crystallography Open Database"}, "ground_state": {"method": "r²SCAN+rVV10", "program": "dft", "energy_above_hull_meV_per_atom": 150, "band_gap_eV": 4.33, "band_gap_with_spin_orbit_eV": 4.31, "magnetic_order": "none"}, "notes_on_the_results": {"notes": ["With 2% less and more volume (steps of 0.02 in ln V), and the shape and atoms relaxed, the pressure changes by +0.27 and −0.24 GPa, which is a bulk modulus of 12.6 GPa. Each 1% of volume changes a by 0.32%, b by 0.33% and c by 0.36%, and the angles too.", "The r²SCAN+rVV10 gap changes by −10 meV when squeezed and by +12 meV when stretched, so dE/d ln V is 0.55 eV and dE/dP is −43.2 meV per GPa.", "The least direct gap changes by −21 meV when squeezed and by +21 meV when stretched, so its dE/d ln V is 1.03 eV and its dE/dP is −81.8 meV per GPa.", "A slope of under 1 eV in the volume is within the method's error, so even its sign is unsure."]}, "run_times": {"this_property": ["r²SCAN+rVV10 relaxation in a fixed cell, 11 runs (26 atoms, 140 k-points): from 16 s (1 step) to 48 s (9 steps) on 16 vCPUs, summing to 5.1 min.", "r²SCAN+rVV10 single point with band energies, 3 runs (26 atoms, 36 k-points, bands at 87 k-points): 7 to 12 s each on 16 vCPUs, summing to 29 s.", "Together these used 89 vCPU-minutes."]}}